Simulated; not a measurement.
{"formula": "Zn2MnBr6", "space_group": "Ibam", "property": "magnetocrystalline anisotropy and orbital moments", "method": {"name": "r²SCAN with spin–orbit coupling, in the projected form, by second variation", "program": "dft", "known_error": "On insulators with first-row d³ or high-spin d⁵ ions in our tests, it missed the measured anisotropy by up to 0.35 meV per magnetic atom. On eight of those in the DFT code, second variation missed by up to 0.13 meV, which was half of that crystal's measured value, and gave the wrong sign for one with a tiny anisotropy. r²SCAN has no unique form for spins that can tilt. On 60 random magnets with small cells, in the DFT code but with older PAW data and coarser k-meshes, the spin–orbit part in its multicollinear form, which we trust less, differed from the projected form's by a median of 21%, and had the other sign for 6. In the projected form, second variation came within 10% of self-consistent runs for 56 of the 58 of those that had both."}, "notes": ["In the calculated order, spins are opposed in all of the Mn–Mn pairs at 6.35 Å and in none at 6.44 Å. The real crystal's pattern can be another.", "Spin–orbit coupling is added to the collinear state by second variation. In r²SCAN the spin moments within atomic spheres are Mn ±4.39 μB. This calculation leaves out the U, so its moments and gap differ from the ground state's. Without spin–orbit coupling, and on a rough k-mesh, the gap is about 3.6 eV.", "The anisotropy is for 0 K, and includes the dipolar energy. We haven't tested the orbital moments against measurements.", "The remaining notes are on the crystal's structure and ground state.", "In our tests on five chlorides and bromides, the gap in r²SCAN with a U was up to 1.5 eV too narrow.", "r²SCAN+U+rVV10 can choose the wrong magnetic order, or give one to a crystal that really has none."], "caution": "Some of these results are doubtful; see the notes after them.", "structure": {"cell": {"a": 6.441, "b": 13.471, "c": 12.701}, "sites": [["Zn", "8j", 0.1168, 0.1787, 0], ["Mn", "4a", 0, 0, 0.25], ["Br", "8j", 0.247, 0.3485, 0], ["Br", "16k", 0.2366, 0.3922, 0.3428]], "relaxed_in": "r²SCAN+U+rVV10 (U = 1.7 eV on Mn)", "starting_structure": "a calculated one from the Alexandria database"}, "values": {"anisotropy_constant_MJ_per_m3": 0.094, "anisotropy_energy_meV_per_magnetic_atom": 0.16, "easy_axis": "c", "hard_axis": "b", "direction_is_clear_of_the_known_error": false, "orbital_moments_μB": {"spins along c": {"Mn": 0.017}, "spins along a": {"Mn": 0.01}}}, "ground_state": {"method": "r²SCAN+U+rVV10", "program": "dft", "energy_above_hull_meV_per_atom": 50, "magnetic_order": "antiferromagnetic"}, "notes_on_the_results": {"notes": ["The easiest direction comes out as c. Spins along a cost 0.161 meV per magnetic atom more, and along b, the hardest, 0.204. The barrier between the first two is K = 0.094 MJ/m³. In our tests on insulators semilocal functionals have missed by as much as this K, so which direction is easiest is in some doubt.", "In meV per magnetic atom, the energy along a less that along c is made of +0.183 from spin–orbit coupling in second variation and −0.022 from the dipolar fields between the atoms (without a sample's shape). Half the change in each element's spin–orbit energy is Zn −0.001, Mn +0.101, Br +0.082. That splits what two elements cause together equally between them, and would add up to the first part if second order were exact.", "Orbital moments are means over a site's atoms, projected on orthogonalised (Löwdin) atomic orbitals, in second variation, and positive where parallel to the atom's spin.", "The dipolar part is summed over the spin density of the run without spin–orbit coupling. It leaves out each atom's field on itself, taking an atom to be all the points that lie nearest to it. With touching spheres as the atoms, it would be −0.016 meV per magnetic atom, in place of −0.022.", "In its projected form, r²SCAN sees the spin density only along the direction that is being tested, so a tilt of the spins away from that direction has no exchange field.", "The finest k-mesh has 144 points, with a smearing of 0.05 eV. The directions are compared by their free energies at that smearing. The PAW data and the cutoff, of 528 eV, are the defaults of the DFT code.", "The remaining notes are on the crystal's structure and ground state.", "The crystal's relaxation moved far from the starting structure.", "The crystal's relaxation began in space group C2/c with 18 atoms in the primitive cell, and ended within 0.03 Å of the higher symmetry of space group Ibam."]}, "run_times": {"this_property": ["r²SCAN single point (18 atoms, 18 k-points, spin-polarised): 40 s on 4 vCPUs (Intel Xeon).", "NumPy and SciPy, dipolar sum over the spin density: 33 s on 4 vCPUs (Intel Xeon).", "r²SCAN single point with force-theorem magnetic anisotropy, continued from the converged state, 2 runs (18 atoms, 18 k-points, spin-polarised): 85 s and 3.6 min (144-point k-mesh for the non-self-consistent bands) on 4 vCPUs (Intel Xeon).", "Together these used 25 vCPU-minutes."]}}